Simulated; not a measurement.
{"formula": "Sc4Mg", "space_group": "I4/mmm", "property": "relaxed structure and formation energy", "method": {"name": "r²SCAN", "program": "dft", "known_error": "On alloys and other crystals with few anions or none in our tests, it missed measured formation enthalpies by 0.05 eV per atom and volumes by 1.5% on average. Its competing phases and elements may have used any of our builds. Put on one zero, their energies agreed within 0.13 meV per atom in nine of ten, but about one magnetic run in fifty ended in another state."}, "notes": ["A learned potential took the relaxation's first steps, and DFT finished it. No distortion of lower symmetry was looked for, except any that an order of spins or orbitals brings, so the crystal may be unstable against one.", "The hull is built from a list of measured and predicted phases of these elements, in the same method. Most of those were relaxed by a learned potential and then loosely by DFT, which in a few left the potential's cell as it was.", "In our tests the cohesive energies of 22 transition metals missed by 0.4 eV per atom on average, and a compound carries its elements' errors in proportion.", "The states at the Fermi level are averaged over about 0.1 eV.", "A label such as Sc1 counts that element's sites, in the structure's order.", "The formation energy is relative to hcp Sc (ferromagnetic in r²SCAN, unlike the real metal; the moments lower that metal by about 40 meV per Sc atom) and hcp Mg.", "Our list of phases has no other structure of this formula, so none was compared.", "r²SCAN can give a metal moments that are too large, or that the real one lacks, and can choose the wrong order."], "caution": "Some of these results are doubtful; see the notes after them.", "values": {"formation_energy_eV_per_atom": 0.01, "energy_above_hull_meV_per_atom": 27, "cohesive_energy_eV_per_atom": 3.55, "band_gap_eV": 0.0, "states_at_fermi_level_per_eV_per_atom": 0.64, "unenhanced_sommerfeld_coefficient_mJ_per_K2_per_mol_of_atoms": 1.52, "density_g_per_cm3": 2.75, "volume_Å3_per_atom": 24.67, "magnetic_order": "ferromagnetic", "kind_of_order_is_decided_in_this_method": false, "net_moment_μB_per_formula_unit": 2.7, "dimensions_of_bonding": 3, "is_polar": false, "nearest_neighbours_Å": {"Sc–Mg": 3.2, "Sc–Sc": 3.24}, "neighbours": {"Sc1": "12 Sc (4 at 3.24, 4 at 3.32 and 4 at 3.34 Å) [cuboctahedron]", "Sc2": "4 Mg at 3.20 Å and 8 Sc (4 at 3.24 and 4 at 3.32 Å) [cuboctahedron]", "Mg": "8 Sc at 3.20 Å and 4 Mg at 3.32 Å [cuboctahedron]"}, "lowest_mixture_of_other_formulas": [{"formula": "Sc", "share_of_atoms": 0.533}, {"formula": "Sc4Mg3", "space_group": "I4/mmm", "share_of_atoms": 0.467, "formation_energy_eV_per_atom": -0.036, "structure_is_from": "Alexandria"}], "energy_above_that_mixture_meV_per_atom": 27}, "structure": {"cell": {"a": 3.317, "c": 22.428}, "sites": [["Sc", "4e", 0, 0, 0.197], ["Sc", "4e", 0, 0, 0.4027], ["Mg", "2a", 0, 0, 0]], "relaxed_in": "r²SCAN", "before_relaxation": {"source": "a calculated one from the Alexandria database", "space_group": "I4/mmm", "cell": {"a": 3.262, "c": 22.662}, "sites": [["Sc", "4e", 0, 0, 0.1991], ["Sc", "4e", 0, 0, 0.4008], ["Mg", "2a", 0, 0, 0]]}}, "notes_on_the_results": {"notes": ["The relaxed crystal is itself among the listed phases, one from Alexandria.", "The magnetic order is undecided, since the lowest states are too close to rank with confidence."]}, "run_times": {"relaxation_and_ground_state": ["The learned potential PET-MAD, first guess at the structure, which DFT may not use (5 atoms): 8 s on 4 vCPUs (AMD EPYC).", "r²SCAN single point, 20 runs: from 7 s (5 atoms, 400 k-points, light settings) to 38 s (5 atoms, 1,024 k-points, spin-polarised) on 4 vCPUs (AMD EPYC), summing to 6.8 min.", "r²SCAN single point, 6 runs (10 atoms, spin-polarised): from 12 s (196 k-points, light settings) to 17 s (512 k-points) on 16 vCPUs (AMD EPYC), summing to 85 s.", "r²SCAN relaxation, 3 runs (5 atoms, spin-polarised): from 22 s (288 k-points, 6 steps) to 40 s (324 k-points, 6 steps) on 4 vCPUs (AMD EPYC), summing to 1.7 min.", "r²SCAN single point with band energies (5 atoms, 1,024 k-points, bands at 157 k-points, spin-polarised): 22 s on 16 vCPUs (AMD EPYC).", "Together these used 63 vCPU-minutes."]}}